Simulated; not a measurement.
{"formula": "Sc2(SeO3)3", "space_group": "P6_3/m", "property": "Bader charges", "method": {"name": "r²SCAN, with Bader's analysis of the density", "program": "our DFT code", "known_error": "In our tests on over 100 crystals, our DFT code's and VASP's mean charges of an element differed by 0.01 e in the median, and by about 0.3 e at most, in perchlorates, where our DFT code's match a calculation with all the electrons."}, "notes": ["A Bader charge is not an oxidation state: in a salt it's usually smaller, and in an alloy it also counts how the atoms share the space.", "Our own script averages the atoms' charges, and gives any maximum of the density on a bond between two like atoms of a non-metal or metalloid to those atoms.", "The remaining notes are on the crystal's structure and ground state.", "The gap in r²SCAN is typically 20 to 30% too narrow, by our tests."], "structure": {"cell": {"a": 8.187, "c": 7.671}, "sites": [["Sc", "4f", "1/3", "2/3", 0.0449], ["Se", "6h", 0.3018, 0.0319, 0.25], ["O", "6h", 0.1275, 0.509, 0.25], ["O", "12i", 0.1678, 0.7489, 0.5783]], "relaxed_in": "r²SCAN", "starting_structure": "a measured one from the Crystallography Open Database"}, "values": {"mean_charges_e": {"Sc": 2.17, "Se": 2.14, "O": -1.2}, "mean_basin_volumes_Å3": {"Sc": 8.6, "Se": 18.2, "O": 16.3}}, "ground_state": {"method": "r²SCAN", "program": "our DFT code", "energy_above_hull_meV_per_atom": 0, "magnetic_order": "none"}, "run_times": {"this_property": ["Our DFT code, r²SCAN single point with Bader charges (28 atoms, 5×5×5 k-mesh): 13 s on 16 vCPUs (Intel Xeon)."]}}